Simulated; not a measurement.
{"formula": "K2CuAs", "space_group": "Cmcm", "property": "lattice thermal conductivity", "of": {"temperature_K": 600}, "method": {"name": "the phonons' Boltzmann equation with three-phonon, four-phonon and isotope scattering, and wave-like tunnelling between branches, on forces from r²SCAN+rVV10", "program": "The DFT code, phono3py 4.13 and FourPhonon 1.3, with our own scripts for the force constants", "known_error": "In our tests near 300 K, some in PBEsol, crystals that were too anharmonic for this method or had imaginary modes came out at 0.3 to 4 times the measured value."}, "notes": ["The crystal is taken as perfectly ordered, and any mixing of its elements on one kind of site, as in a solid solution, would usually lower the conductivity, and greatly if their masses differ widely.", "Wavevectors q are in the reciprocal axes of the conventional cell.", "The remaining notes are on the crystal's structure and ground state.", "The gap in r²SCAN+rVV10 is typically 20 to 30% too narrow, by our tests."], "caution": "Some of these results are doubtful; see the notes after them.", "structure": {"cell": {"a": 9.944, "b": 7.527, "c": 5.786}, "sites": [["K", "8g", 0.169, 0.3544, 0.25], ["Cu", "4a", 0, 0, 0], ["As", "4c", 0, 0.7589, 0.25]], "relaxed_in": "r²SCAN+rVV10", "starting_structure": "a calculated one from the Materials Project"}, "values": {"conductivity_W_per_m_K": null}, "ground_state": {"method": "r²SCAN+rVV10", "program": "dft", "energy_above_hull_meV_per_atom": 0, "magnetic_order": "none"}, "notes_on_the_results": {"notes": ["The conductivity isn't settled, since in displacements as large as thermal motion's at 600 K the cubic forces are 36.9% of the harmonic ones, and we trust force constants of the lattice at rest only up to 30%. The fitted force constants give no imaginary phonon.", "Its phonons' widths are on average 12.2% of their frequencies, where we trust this perturbation theory only up to 8%. Without four-phonon scattering, whose calculated rates are unsure once they are so high, the mean width would be 5.2%. The solution itself came to 0.73 W/(m K), as a mean over directions. That and the figures below may be far off, and count as no values. In our tests, crystals that were too anharmonic mostly came out at 0.4 to 0.9 times their measured conductivities, but CuI at 4 times. The force constants were fitted to the forces in 140 randomly displaced supercells, with Born charges found by perturbation theory with r²SCAN.", "By direction, the solution came to 0.77 W/(m K) along a, 0.66 along b and 0.75 along c.", "The heat capacity is 1.52 MJ/(m³ K). In displacements as large as classical thermal motion's, the cubic forces are 37% of the harmonic ones. The strongest bonds set that figure, which says little of a loosely held atom. Over all the modes, most of which carry little heat, the phonons' widths are on average 12.2% of their frequencies, and would be 5.2% without four-phonon scattering. Four-phonon collisions make 26% of the scattering of those that carry the heat.", "Half of the heat is carried by phonons below 37 cm⁻¹, and nine tenths below 110, in a spectrum that reaches 292 and whose widest gap runs from 200 to 254. Half is carried by free paths of over 5.8 nm, in modes that hold 1.3% of the heat capacity. Half is carried by phonons that are faster than 2.2 km/s, and half by those that live longer than 2.5 ps. These medians follow whichever modes still carry the heat, so more scattering can raise them.", "By frequency, in steps of 20 cm⁻¹ from zero, the shares of the heat are 20, 35, 18, 6, 7, 7 and 3%, with 4% above 140. By branch, counted from the lowest at each wavevector, the first 6 carry 24, 28, 23, 1, 2 and 1%, and the other 18 together 20%.", "These are the 8 modes with the largest shares of the heat on this mesh of 1,386 wavevectors, each with its number of equivalent wavevectors, its frequency, speed and lifetime, and their joint share: branch 3 at q = (1/7, 1/9, 1/11), ×8, 31 cm⁻¹, 3.7 km/s, 5.0 ps, 2.1%; branch 3 at q = (0, 1/9, 0), ×2, 19 cm⁻¹, 3.8 km/s, 14 ps, 1.9%; branch 2 at q = (1/7, 1/9, 1/11), ×8, 20 cm⁻¹, 3.0 km/s, 6.8 ps, 1.8%; branch 3 at q = (1/7, 0, 0), ×2, 19 cm⁻¹, 3.9 km/s, 13 ps, 1.7%; branch 2 at q = (0, 1/9, 0), ×2, 14 cm⁻¹, 2.7 km/s, 23 ps, 1.6%; branch 3 at q = (1/7, 0, 1/11), ×4, 23 cm⁻¹, 3.2 km/s, 9.2 ps, 1.6%; branch 1 at q = (1/7, 1/9, 0), ×4, 16 cm⁻¹, 2.5 km/s, 16 ps, 1.6%; branch 2 at q = (0, 0, 1/11), ×2, 15 cm⁻¹, 2.8 km/s, 19 ps, 1.5%. The modes nearest Γ also stand for the longer waves that the mesh misses, so their shares, and those of the lowest frequencies, depend on the mesh. The four-phonon rates are sampled at random, so the lifetime and share of a mode that is scattered mostly that way can be far off.", "It would be 38% higher without four-phonon scattering, the same with one isotope of each element, and the same by relaxation times, which treat every collision as resisting the flow. Tunnelling between modes gives 27% of it, or 0.19 W/(m K), which is left out of the shares of the heat above. Our own correction for the longest sound waves, which phono3py's mesh samples poorly, gives 7% of the conductivity. In grains of 100 nm, whose walls scatter every phonon, it is 0.66 W/(m K), or 90% as much. That includes 0.19 W/(m K) of tunnelling, which was calculated again with the walls' scattering added to the modes' widths. Of the heat in those grains, tunnelling aside, half is carried below 40 cm⁻¹ and nine tenths below 113, and the lowest three branches carry 72%. With tunnelling, the conductivity within such a grain is 0.70 W/(m K) along a, 0.59 along b and 0.69 along c. Tunnelling isn't calculated again for the mean values without four-phonon scattering and with one isotope of each element, but is held at 0.19 W/(m K).", "By the fitted force constants, the lowest optical mode at Γ is 66 cm⁻¹, with 73% of its kinetic energy on Cu and 20% on As; and the lowest mode of the waves that double the cell, at the zone-boundary point q = (1, 0, 0), is 38 cm⁻¹, moving the atoms mostly along a, with 54% of its kinetic energy on K and 46% on As. Under 40 cm⁻¹ the fit can be off by tens of cm⁻¹, and can hide a weak instability. A mode can be low because its atoms are heavy, so these shares needn't show which atom is held most loosely.", "At 600 K its phonons are strongly damped. Heat then also shifts their frequencies, which is left out, and can change the value by a third or more.", "A separate calculation of its harmonic spectrum, by frozen waves, found no imaginary mode at its own wavevectors."]}, "run_times": {"this_property": ["Drawing of randomly displaced supercells: 2 s on 4 vCPUs (Intel Xeon).", "r²SCAN+rVV10 single point, 116 runs: from 7 s (32 atoms, 2×2×2 k-mesh) to 20 s (40 atoms, 16 k-points) on 16 vCPUs (AMD EPYC), summing to 22 min.", "r²SCAN+rVV10 single point, 28 runs: from 15 s (24 atoms, 2×2×2 k-mesh) to 28 s (32 atoms, 6 k-points) on 4 vCPUs (AMD EPYC), summing to 9.6 min.", "r²SCAN DFPT permittivity and Born charges with their ground state (8 atoms, 96 k-points, further k-points of its own for the field's response): 41 s on 16 vCPUs (AMD EPYC).", "phono3py and FourPhonon, phonon Boltzmann transport with three-phonon scattering and randomly sampled four-phonon processes, after a fit of force constants to given forces (8 atoms, 1,386 three-phonon q-points): 7.0 min on 16 vCPUs (AMD EPYC).", "Together these used 8.6 vCPU-hours."]}}